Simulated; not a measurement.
{"formula": "Gd5Ru2O12", "space_group": "C2/m", "property": "core-level shift in X-ray photoemission", "of": {"line": "O 1s", "reference": "IrO₂, in space group 136"}, "method": {"name": "r²SCAN without spin–orbit coupling, with a core electron taken out of one atom in a supercell of 76 atoms, and the valence electrons relaxed (ΔSCF). Our own script subtracts the reference crystal's result", "program": "VASP 6.6.1, with our DFT code and pydefect 0.10.1 for a charged supercell's images", "known_error": "Our only tests on magnets were ten lines of Fe, Co, Ni, NiO, Co₃Sn₂S₂, CuBi₂O₄ and VN (to which r²SCAN gives moments), of which divalent Cu's lay 1.5 eV below the measured one, and the others from 0.7 below to 0.4 above, while in ionic oxides without moments most lines were about 1 eV too high."}, "notes": ["The spins were started in the crystal's antiferromagnetic order. The reference, IrO₂, is calculated with no moments allowed, so any shift includes what the moments themselves do.", "The hole leaves the supercell charged. The screening part includes a correction of +0.28 eV for its periodic images, with the electrons' permittivity of 5.0 to 12.2 that our DFT code gives in PBEsol+U.", "Counted from the valence band's top, as the known error's measurements of such crystals are too, a shift tells as much of that top as of the atom's charge. Counted from the Fermi level, as most spectra are, the line would lie higher by up to that top's real distance from the conduction band. The top is r²SCAN's, whose error differs between kinds of state, so a small shift between two crystals with unlike tops may be the functional's.", "The f states of Gd are treated as ordinary bands, without spin–orbit coupling or a correction for their correlation. If they lie at the valence band's top, the energy, which is counted from there, is less sure than usual.", "The sites of O are numbered as the structure lists them, and a value without a site is the mean over its atoms.", "A positive shift is a higher binding energy than the reference's. The initial-state part is from the level's depth in the ground state, and the screening part is positive where the hole is screened less well than in the reference. Satellites, vibrations and surfaces are left out.", "The level's depth is from the crystal's own cell, and the screening part from two runs of the supercell with the same settings, with the hole and without. There the hole's atom is a species of its own, and the others may have softer PAW files.", "The reference was calculated at its measured structure.", "The remaining notes are on the crystal's structure and ground state.", "r²SCAN can choose the wrong magnetic order, or give one to a crystal that really has none."], "caution": "The crystal's structure or ground state is in some doubt; see the notes after the results.", "structure": {"cell": {"a": 12.471, "b": 5.846, "c": 7.429, "beta": 107.47}, "sites": [["Gd", "2a", 0, 0, 0], ["Gd", "4i", 0.304, 0, 0.1412], ["Gd", "4i", 0.3097, 0, 0.6697], ["Ru", "4h", 0, 0.2356, 0.5], ["O", "4i", 0.0003, 0, 0.69], ["O", "4i", 0.4996, 0, 0.3228], ["O", "8j", 0.1539, 0.2507, 0.0756], ["O", "8j", 0.162, 0.2564, 0.5811]], "relaxed_in": "r²SCAN", "starting_structure": "a calculated one from the Open Quantum Materials Database"}, "values": {"binding_energy_from_the_valence_band_top_eV": 528.4, "binding_energy_shift_eV": -1.6, "initial_state_part_eV": -2.53, "screening_part_eV": 0.92, "binding_energy_from_the_valence_band_top_by_site_eV": {"O1": 528.91, "O2": 528.93, "O3": 527.87, "O4": 528.4}, "binding_energy_shift_by_site_eV": {"O1": -1.09, "O2": -1.07, "O3": -2.13, "O4": -1.6}, "initial_state_part_by_site_eV": {"O1": -1.72, "O2": -1.82, "O3": -3.36, "O4": -2.45}, "screening_part_by_site_eV": {"O1": 0.63, "O2": 0.75, "O3": 1.23, "O4": 0.85}, "counted_from": "the valence band's top", "reference_counted_from": "the Fermi level"}, "ground_state": {"method": "r²SCAN", "program": "our DFT code", "energy_above_hull_meV_per_atom": 0, "magnetic_order": "antiferromagnetic"}, "notes_on_the_results": {"notes": ["The remaining notes are on the crystal's structure and ground state.", "Without a U, the gap in r²SCAN of a compound with moments on an open d shell can be several times too narrow.", "The ground state leaves out spin–orbit coupling, which is strong on Ru, and can change or remove the moments, and with them the order and any gap."]}, "run_times": {"this_property": ["Our DFT code, PBEsol+U DFPT permittivity and Born charges with their ground state (38 atoms, 48 k-points, further k-points of its own for the field's response, spin-polarised): 3.6 min on 16 vCPUs (AMD EPYC).", "pydefect, image-charge correction: 1 s on 4 vCPUs (Intel Xeon).", "Its runs, timed or not, include those on its reference."]}}